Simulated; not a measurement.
{"formula": "MgAuO2", "space_group": "P-1", "property": "band gap under pressure", "method": {"name": "r²SCAN, from cells of slightly less and more volume with the shape and atoms relaxed, at 0 K", "program": "dft", "known_error": "In our tests of r²SCAN on nine mostly stiff crystals without moments, the gap's dE/d ln V was on average 1.0 eV from the measured one and its dE/dP 7 meV per GPa, though a soft crystal's error per GPa can be many times that."}, "notes": ["The slopes leave out spin–orbit coupling, which can change them.", "The remaining notes are on the crystal's structure and ground state.", "In our tests on compounds of Rh, Ir, Pd, Pt or Au with oxygen or a halogen, the gap in r²SCAN was typically 30 to 50% narrower than HSE06's, which may itself be too wide."], "caution": "Some of these results are doubtful; see the notes after them.", "structure": {"cell": {"a": 3.846, "b": 5.189, "c": 5.829, "alpha": 110.08, "beta": 108.49, "gamma": 97.76}, "sites": [["Mg", "2i", 0.1993, 0.7689, 0.4955], ["Au", "1a", 0, 0, 0], ["Au", "1e", 0.5, 0.5, 0], ["O", "2i", 0.1258, 0.6521, 0.7833], ["O", "2i", 0.3677, 0.2024, 0.6329]], "relaxed_in": "r²SCAN", "starting_structure": "a calculated one from the Alexandria database"}, "values": {"gap_slope_with_pressure_meV_per_GPa": -5.4, "gap_slope_with_log_volume_eV": 0.69, "least_direct_gap_slope_with_log_volume_eV": 0.43, "hydrostatic_bulk_modulus_GPa": 128}, "ground_state": {"method": "r²SCAN", "program": "dft", "energy_above_hull_meV_per_atom": 84, "band_gap_eV": 1.14, "band_gap_with_spin_orbit_eV": 1.09, "magnetic_order": "none"}, "notes_on_the_results": {"notes": ["With 2% less and more volume (steps of 0.02 in ln V), and the shape and atoms relaxed, the pressure changes by +2.67 and −2.44 GPa, which is a bulk modulus of 128 GPa. Each 1% of volume changes a by 0.41%, b by 0.29% and c by 0.34%, and the angles too.", "The r²SCAN gap changes by −14 meV when squeezed and by +13 meV when stretched, so dE/d ln V is 0.69 eV and dE/dP is −5.4 meV per GPa.", "The least direct gap changes by −9 meV when squeezed and by +8 meV when stretched, so its dE/d ln V is 0.43 eV and its dE/dP is −3.4 meV per GPa.", "A slope of under 1 eV in the volume is within the method's error, so even its sign is unsure.", "The remaining notes are on the crystal's structure and ground state.", "Another structure of this formula, one from the Materials Project in space group Cmmm, lies 18 meV per atom below the crystal."]}, "run_times": {"this_property": ["r²SCAN relaxation in a fixed cell, 9 runs (8 atoms, 396 k-points): from 7 s to 22 s (both of those: 4 steps) on 16 vCPUs, summing to 1.7 min.", "r²SCAN single point with band energies, 3 runs (8 atoms, 96 k-points, bands at 152 k-points): 15 to 17 s each on 4 vCPUs (Intel Xeon), summing to 47 s.", "Together these used 31 vCPU-minutes."]}}